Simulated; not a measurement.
{"formula": "Sc2CoSi2", "space_group": "C2/m", "property": "surface energy and work function", "of": {"face": "(2 0 -1)", "termination": "Sc, with ScSi at 0.27 Å beneath it as cut"}, "method": {"name": "r²SCAN on a slab", "program": "dft", "known_error": "In our r²SCAN tests on four faces of Fe and Ni, work functions were 0.25 to 1.0 eV too low, and Fe's mean surface energy matched measurement; other magnets' are untested."}, "notes": ["Those differ slightly, which adds to the error of any difference between the runs, and can by itself fail a check.", "The slab was started in the crystal's magnetic order, and no other was tried at the face.", "The surface stress is rough: in our test on one face of a metal, it went from 0.8 to 1.9 N/m with the mesh and the thickness.", "The moments are sizes, for each element's outermost atoms, however deep those lie. Each is within a sphere whose radius is about 0.4 of its atom's shortest bond, so a change in that bond at the face changes the value by that alone.", "The cut breaks 21.4 Sc–Sc (3.23 to 3.43 Å), 18.3 Sc–Si (2.88 to 2.92 Å), 6.1 Sc–Co (2.92 to 2.93 Å) and 3.1 Si–Si (2.50 to 2.52 Å) bonds per nm², for the two new faces together.", "The slab is bare and stoichiometric. A learned potential (PET-OMat) chose its cut and starting positions, from which r²SCAN relaxed it. A reconstruction may have been missed, and no other thickness was tried.", "The remaining notes are on the crystal's structure and ground state.", "r²SCAN puts the magnetic metals Cr, Fe and Co too low in energy beside many of their compounds, so one that has been made can seem unstable, most of all where that element is among its competing phases.", "r²SCAN can give a metal moments that are too large, or that the real one lacks, and can choose the wrong order."], "caution": "The crystal's structure or ground state is in some doubt; see the notes after the results.", "structure": {"cell": {"a": 9.822, "b": 3.961, "c": 9.418, "beta": 118.83}, "sites": [["Sc", "4i", 0.0009, 0, 0.3284], ["Sc", "4i", 0.1852, 0, 0.103], ["Co", "4i", 0.2728, 0, 0.6256], ["Si", "4i", 0.3543, 0, 0.432], ["Si", "4i", 0.4915, 0, 0.1256]], "relaxed_in": "r²SCAN", "starting_structure": "a calculated one from the Materials Project", "slab": {"atoms": 60, "thickness_A": 14.7, "surface_cell": {"a": 3.96, "b": 16.52, "gamma": 90.0}}}, "values": {"surface_energy_J_per_m2": 1.33, "work_function_eV": 3.21, "tensile_surface_stress_averaged_over_directions_N_per_m": 0.6, "outer_atoms_move_out_from_slab_middle_A": {"Sc": -0.16}, "moment_within_spheres_of_topmost_atoms_μB": {"Co": 0.8}, "their_moment_within_spheres_in_the_crystal_μB": {"Co": 0.69}}, "ground_state": {"method": "r²SCAN", "program": "dft", "energy_above_hull_meV_per_atom": 2, "magnetic_order": "ferrimagnetic", "kind_of_order_is_decided_in_this_method": false}, "notes_on_the_results": {"notes": ["The remaining notes are on the crystal's structure and ground state.", "The magnetic order is undecided, since the lowest states are too close to rank with confidence.", "In its magnetic order, a distortion shifts atoms by up to 0.01 Å, which is averaged out in the structure that is given."]}, "run_times": {"this_property": ["The learned potential PET-OMat, first guess at the structure, which DFT may not use (20 atoms): 10 s on 4 vCPUs (AMD EPYC).", "The learned potential PET-OMat, screening and relaxations of candidate slabs, 5 runs: from 15 s (at most 96 atoms) to 3.7 min (at most 148 atoms, 4 faces) on 16 vCPUs (AMD EPYC), summing to 7.8 min.", "r²SCAN relaxation in a fixed cell, 2 runs (spin-polarised, cell with vacuum, 5 steps): 1.9 min (20 atoms, 100 k-points) and 7.5 min (60 atoms, 30 k-points) on 16 vCPUs.", "r²SCAN relaxation in a fixed cell (120 atoms, 12 k-points, spin-polarised, cell with vacuum, 7 steps): 8.3 min on 32 vCPUs (AMD EPYC).", "r²SCAN single point, 4 runs (spin-polarised): from 1.8 min (20 atoms, 784 k-points) to 4.1 min (60 atoms, 56 k-points, cell with vacuum) on 16 vCPUs (AMD EPYC), summing to 9.8 min.", "r²SCAN single point (120 atoms, 24 k-points, spin-polarised, cell with vacuum): 6.9 min on 32 vCPUs (AMD EPYC).", "r²SCAN single point (20 atoms, 792 k-points, spin-polarised): 13 min on 16 vCPUs (AMD EPYC).", "Together these used 19 vCPU-hours.", "These runs were for 3 cuts of its faces together."]}}